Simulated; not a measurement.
{"formula": "K3Na3MgBr8", "space_group": "R-3m", "property": "spin–orbit splittings at the band edges", "method": {"name": "r²SCAN with spin–orbit coupling", "program": "dft", "known_error": "In our tests on 11 semiconductors with no atom heavier than tellurium, r²SCAN's split-off energies were typically 5% under the measured ones (in Carrier and Wei, arXiv:cond-mat/0403409), while its gaps are usually too narrow, and its spin splittings have had only one test against measurement (Sakano et al., arXiv:1205.3005)."}, "notes": ["The bands, and so the gap, were made self-consistent with spin–orbit coupling, with no atom moved.", "The crystal has an inversion, which with time reversal keeps every level twofold, so no band's spins are split.", "The remaining notes are on the crystal's structure and ground state.", "The gap of a halide in r²SCAN+rVV10 is typically 25 to 35% too narrow, by our tests."], "caution": "Some of these results are doubtful; see the notes after them.", "values": {"r²SCAN_gap_without_the_coupling_eV": 4.96, "r²SCAN_gap_with_the_coupling_eV": 4.79, "valence_top_at": "Γ", "conduction_bottom_at": "Γ", "valence_spin_splitting_meV": 0, "valence_spin_splitting_coefficient_α_eV_Å": 0, "conduction_spin_splitting_meV": 0, "conduction_spin_splitting_coefficient_α_eV_Å": 0}, "structure": {"cell": {"a": 8.495, "c": 22.327}, "sites": [["K", "9d", 0.5, 0, 0.5], ["Na", "9e", 0.5, 0, 0], ["Mg", "3a", 0, 0, 0], ["Br", "6c", 0, 0, 0.2595], ["Br", "18h", 0.1531, 0.8469, 0.0683]], "relaxed_in": "r²SCAN+rVV10", "starting_structure": "a calculated one from the Alexandria database"}, "ground_state": {"method": "r²SCAN+rVV10", "program": "dft", "energy_above_hull_meV_per_atom": 24, "magnetic_order": "none"}, "notes_on_the_results": {"notes": ["Without the coupling, the valence edge at Γ has three levels within 114 meV. With it, the second pair of levels there lies 70 meV lower than the first, and the third 287 meV lower. The closest fit to one threefold level has a split-off energy of 232 meV. That doesn't count as a value, since without the coupling another level lies only 119 meV beyond them, and may be among those pairs.", "Without the coupling, the conduction edge isn't a threefold level that lies clear of the other bands, so it gets no split-off energy."]}, "run_times": {"this_property": ["r²SCAN single point, 2 runs (15 atoms): 7 s (108 k-points) and 9 s (25 k-points) on 4 vCPUs.", "r²SCAN single point with band energies (15 atoms, 25 k-points, bands at 35 k-points): 10 s on 16 vCPUs (Intel Xeon).", "r²SCAN single point with band energies (15 atoms, 25 k-points, bands at 3 k-points): 5 s on 4 vCPUs (AMD EPYC).", "r²SCAN+SOC single point with band energies (15 atoms, 25 k-points, with a search for the band edges over many further k-points): 8 s on 16 vCPUs (AMD EPYC).", "Together these used 6.2 vCPU-minutes."]}}